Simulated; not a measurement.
{"formula": "La4Ag3Sn", "space_group": "I4/mmm", "property": "electric field gradients and quadrupole couplings", "method": {"name": "r²SCAN", "program": "dft", "known_error": "In our tests on 74 crystals, none a known magnet or with a U, 83 quadrupole couplings lay typically 10% from the measured ones, but small ones can be far off, and in four salts with nearly degenerate d orbitals Fe's Mössbauer splittings were mostly 1.6 to 3 times too large."}, "notes": ["The gradients are for atoms at rest. Vzz is the tensor's principal value of largest size. A coupling is the size of eQVzz/h, for the isotope's tabulated quadrupole moment Q (Stone, IAEA, INDC(NDS)-0833, 2021). A site's number counts its element's sites in the structure's order.", "Spin–orbit coupling is left out, which can move the gradients at and beside Sn. In our tests it moved some heavy elements' by next to nothing, and Bi's in Bi₂Se₃ by over half.", "The gradients are those of the magnetic state, whose order, uneven filling of the orbitals or slight distortion can give a site a gradient or an asymmetry that the structure's symmetry forbids. Where it makes a site's atoms differ, the largest is given. An NQR line leaves out the hyperfine field of that order, which would split it."], "caution": "Some of these results are doubtful; see the notes after them.", "structure": {"cell": {"a": 5.448, "c": 15.479}, "sites": [["La", "8g", 0, 0.5, 0.127], ["Ag", "2a", 0, 0, 0], ["Ag", "4e", 0, 0, 0.2455], ["Sn", "2b", 0, 0, 0.5]], "relaxed_in": "r²SCAN", "starting_structure": "a calculated one from the Alexandria database"}, "values": {"sites": {"La": {"Vzz_1e21_V_per_m2": 3.29, "asymmetry": 0.32, "Vzz_axis": "at right angles to c", "isotope": "139La", "quadrupole_coupling_size_MHz": 16.4, "highest_NQR_line_MHz": 3.47}, "Ag1": {"Vzz_1e21_V_per_m2": -3.2, "asymmetry": 0.0}, "Ag2": {"Vzz_1e21_V_per_m2": 2.53, "asymmetry": 0.0}, "Sn": {"Vzz_1e21_V_per_m2": -1.95, "asymmetry": 0.0}}}, "ground_state": {"method": "r²SCAN", "program": "dft", "energy_above_hull_meV_per_atom": 47, "magnetic_order": "ferromagnetic", "kind_of_order_is_decided_in_this_method": false}, "notes_on_the_results": {"notes": ["At Ag1, Ag2 and Sn, a coarser mesh of k-points may change the gradient by up to a quarter, or by 0.04 × 10²¹ V/m² where it is small.", "The remaining notes are on the crystal's structure and ground state.", "The magnetic order is undecided, since a rougher run with opposed spins, which are slight within the atomic spheres, ended near or below parallel spins and wasn't followed up. DFT often gives a metal weak moments that the real one lacks, so this one's may not be real."]}, "run_times": {"this_property": ["r²SCAN single point with electric field gradients, 2 runs (8 atoms, spin-polarised): 37 s (864 k-points) and 57 s (1,728 k-points) on 16 vCPUs (AMD EPYC)."]}}